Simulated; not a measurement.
{"formula": "TiRh4Zn2In", "space_group": "P4/mmm", "property": "orbital make-up of the electronic states", "method": {"name": "r²SCAN, with Löwdin's projections of the states", "program": "our DFT code", "known_error": "In our tests on 61 crystals, our DFT code and VASP agreed within 0.05 eV on a centre and 1 point on a share nine times in ten, but another choice of orbitals often changes a share by 10 to 60% of itself, and typically moves a centre by 0.1 eV, or by 0.3 for an early metal's d and 0.7 for a metal's p."}, "notes": ["Our DFT code projects the states on free atoms' orbitals, made orthogonal by Löwdin's method, and our own script averages over energy, so counts and shares are approximate.", "A shell's centre is the mean energy of the middle 80% of its filled states, over all its element's atoms, and its marks are the means around their 10% and 90% points. Its count includes its share of the bonds, so a formally empty shell has one too.", "In our tests against measurement (in arXiv:1505.05245 and arXiv:2007.11150), r²SCAN put the d states of Zn and Cd 1.6 to 3.2 eV too high.", "Energies are from the Fermi level, and states are counted down to −12 eV, or −17 for Ti 3d, Zn 3d, In 5s and In 5p. A shell may have gaps between its marks, so its centre is a mean and needn't be a level. Weight in a distant band can pull a mark far out, and the centre too.", "Densities of states are of both spins, and are converged to about 5%, except beside narrow peaks and in dips. Those at the Fermi level are averaged over about 0.1 eV, so beside a steep edge they take in its tail.", "The rest of the states lies in shells that aren't named, such as most elements' outer s, or in no orbital, as between the atoms. Most metals' empty p shells aren't projected on, so their neighbours' counts and shares take in part of that weight.", "These states are calculated without spin–orbit coupling, which would split In 5p."], "values": {"filled_shells": {"Ti 3d": {"electrons_per_atom": 2.7, "centre_eV": -2.7, "lower_mark_eV": -4.8, "upper_mark_eV": -0.8}, "Rh 4d": {"electrons_per_atom": 8.5, "centre_eV": -2.52, "lower_mark_eV": -4.6, "upper_mark_eV": -1.1}, "Zn 3d": {"electrons_per_atom": 10.0, "centre_eV": -7.07, "lower_mark_eV": -7.2, "upper_mark_eV": -6.4}, "In 5s": {"electrons_per_atom": 1.2, "centre_eV": -6.72, "lower_mark_eV": -8.7, "upper_mark_eV": -2.8}, "In 5p": {"electrons_per_atom": 2.4, "centre_eV": -3.82, "lower_mark_eV": -6.9, "upper_mark_eV": -1.0}}, "states_at_the_fermi_level_per_eV_per_atom": 0.21, "mean_states_per_eV_per_atom_in_ranges_from_the_fermi_level": {"−1.5 to 0 eV": 0.81, "−0.3 to 0 eV": 0.28, "0 to 0.3 eV": 0.17, "0 to 1.5 eV": 0.5}, "shares_at_the_fermi_level_percent": {"Rh 4d": 59, "Ti 3d": 15, "In 5p": 7, "Zn 3d": 1, "the rest": 18}, "states_at_the_fermi_level_per_eV_per_atom_of_its_element": {"Ti 3d": 0.26, "Rh 4d": 0.25, "Zn 3d": 0.006, "In 5s": 0.009, "In 5p": 0.11}}, "structure": {"cell": {"a": 4.3, "c": 6.211}, "sites": [["Ti", "1a", 0, 0, 0], ["Rh", "4i", 0, 0.5, 0.2409], ["Zn", "1b", 0, 0, 0.5], ["Zn", "1c", 0.5, 0.5, 0], ["In", "1d", 0.5, 0.5, 0.5]], "relaxed_in": "r²SCAN", "starting_structure": "a calculated one from the Open Quantum Materials Database"}, "ground_state": {"method": "r²SCAN", "program": "our DFT code", "energy_above_hull_meV_per_atom": 0, "magnetic_order": "none"}, "notes_on_the_results": {"notes": ["Within 1.5 eV of the Fermi level the density of states, per eV and atom and averaged over about 0.1 eV, is highest (1.65) at −1.20 eV. Within 1.5 eV of the Fermi level it is lowest (0.16) at +0.15 eV."]}, "run_times": {"this_property": ["Our DFT code, r²SCAN single point with density of states (8 atoms, 384 k-points, 2,475-point k-mesh for the density of states): 42 s on 4 vCPUs (AMD EPYC)."]}}